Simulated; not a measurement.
{"material": "amorphous SiO₂/largely crystalline HfO₂ with an oxide layer of 75% Sn and 25% La", "family": "dipole layers between amorphous silica and largely crystalline hafnia", "design": {"dopant": "Sn", "codopant": "La", "share": 25}, "added_cations_1e14_per_cm2": {"La": 1.81, "Sn": 5.44}, "method": "Learned potentials made this structure. NEP89 quenched the two films, and PET-MAD relaxed them, and then, with every mass set to 25 u, melted the middle of the stack at 5000 K, held it at 3200 K for 4.5 ps, cooled it to 1400 K in 9 ps and then to 100 K, and relaxed it. r²SCAN at 500 eV (PAW, Γ point, dipole correction) then relaxed it for up to 12 steps, towards 0.12 eV/Å. Atoms tagged 0 stayed where the potentials put them, and those tagged 2 moved as one body. The undoped stacks' and crystalline oxides' values were calculated beforehand in the DFT code, with the same PAW files. A threshold shift is the vacuum step of a blank, which is the same stack with a layer of HfO₂, less this stack's.", "check_against_measurements": "This method missed its check: for six elements, differences between mean shifts were 0.32 V off, where 0.25 was allowed and predicting no change gives 0.44. That supports a large change's direction, and not its size. The other quantities are unchecked. No measured shift was compared for Sn.", "limits": "There is no silicon channel, gate metal or fixed charge, and the layer was put at the interface by hand. The potentials have no explicit long-range electrostatics. PET-MAD's energies favour large dipoles more than r²SCAN's do, so it probably exaggerates differences between layers. The slab's free faces can set its gap. The melt's height is fixed by an assumed volume for each oxide, which the added thickness mostly repeats.", "note": "This is one small glass. Its step scatters from glass to glass by 0.6 to 1.2 V, depending on the layer, so only the mean of many is a prediction. A state's shares are as the DFT code divides it among the atoms, and another division would give other shares.", "zero_of_the_shifts": "The blank only adds HfO₂ to HfO₂, which should shift nothing, yet its vacuum step lies 0.26 ± 0.05 V from that of the stack with no layer, for an unknown cause. So the zero of these shifts is unsure by about that much, and those from the blank were mostly more negative than the measured ones. This layer's mean shift is negative from the blank and positive from the stack with no layer, so the calculation doesn't show which way it moves a threshold.", "threshold_shift_of_all_cells_V": {"mean": -0.218, "standard_error": 0.074, "cells": 124, "mean_from_the_stack_with_no_layer": 0.048}, "r2SCAN": {"vacuum_step_hafnia_less_silica_eV": -1.587, "slab_gap_eV": 3.31, "highest_filled_state_shares": {"O": 0.96, "Si": 0.0, "Hf": 0.01, "Sn": 0.03, "La": 0.0}, "lowest_empty_state_shares": {"O": 0.6, "Si": 0.02, "Hf": 0.04, "Sn": 0.33, "La": 0.02}, "threshold_shift_V": -0.336, "largest_force_left_eV_per_angstrom": 0.08, "dopants": {"La": {"effective_coordination_number": 3.54, "oxygen_bond_angstrom": 2.334, "share_of_its_oxygens_on_Si": 0.12, "share_of_its_oxygens_on_Hf": 0.5}, "Sn": {"effective_coordination_number": 4.63, "oxygen_bond_angstrom": 2.006, "share_of_its_oxygens_on_Si": 0.29, "share_of_its_oxygens_on_Hf": 0.38}}, "Si_O_Si_bridges": 45, "oxygens_on_one_Si": 6, "O_O_bonds": 0}, "structure_from_the_learned_potentials": {"cell_angstrom": [10.5, 10.5, 29.0], "elements": "O O O O O Si O Si O O O O Si O Si O Si O Si O O O O Si O Si Si Si O Si O O O Si O Si Si O Si Si O O Si O O Si O Si O O O O O O O Si Si O O O O Si O O O O O O Si O O Si O O O O Hf O Hf Hf Hf Hf O O O O O O O Hf O O O O O O Hf O Hf Hf O O O O O O Hf O O O O Hf O Hf O O O Hf O Hf O O O O Hf O O O O O Hf Hf Hf O O Hf Hf O O Hf O Hf Hf Hf O O O O Sn O Sn Sn O La O La O Sn Sn O Sn O O O O O O", "tags": "11101000101010011001111111101001000111111101001000110011101000000100001011211122222121222121112122121111212211212121222222112212221211111211211211111111111111111111111", "positions_angstrom": [[4.415, 2.027, 9.884], [2.558, 7.527, 9.484], [5.98, 4.258, 10.144], [7.817, 4.798, 7.777], [0.57, 5.694, 15.014], [1.522, 1.25, 6.026], [5.402, 3.393, 7.52], [4.64, 0.647, 6.158], [7.1, 0.258, 12.717], [2.52, 8.545, 5.206], [3.594, 4.792, 9.422], [1.077, 5.396, 6.507], [4.523, 0.508, 9.276], [9.558, 6.74, 7.738], [8.636, 4.002, 6.621], [9.651, 0.817, 9.016], [3.197, 6.193, 10.141], [3.071, 0.876, 5.912], [10.462, 2.067, 8.38], [6.906, 1.947, 10.76], [1.901, 5.666, 10.982], [7.374, 6.418, 9.665], [3.026, 3.739, 14.548], [0.256, 5.541, 11.012], [9.99, 1.456, 11.535], [0.125, 8.434, 12.158], [6.906, 0.362, 11.063], [1.106, 8.886, 5.924], [0.062, 4.14, 11.863], [4.436, 5.568, 5.525], [0.708, 10.421, 5.464], [0.639, 2.831, 9.656], [4.964, 9.688, 5.524], [10.241, 6.297, 6.319], [1.336, 2.779, 5.421], [7.843, 9.401, 13.291], [6.162, 5.809, 10.608], [8.224, 10.067, 10.596], [5.539, 2.84, 10.782], [9.729, 0.19, 10.518], [4.722, 6.615, 10.617], [9.782, 5.27, 9.718], [2.011, 4.146, 6.053], [0.296, 9.497, 10.882], [1.316, 8.785, 7.55], [4.153, 4.334, 8.005], [1.963, 2.242, 11.949], [5.995, 3.208, 5.996], [0.04, 7.7, 5.541], [4.352, 5.691, 7.146], [10.252, 6.99, 11.526], [9.387, 9.173, 12.936], [7.597, 3.036, 5.89], [9.241, 5.176, 5.652], [3.14, 10.137, 9.233], [0.565, 2.685, 11.288], [7.086, 6.676, 13.313], [9.753, 3.099, 7.362], [6.935, 8.193, 12.738], [5.626, 4.54, 5.131], [3.855, 8.33, 7.445], [4.02, 8.399, 5.816], [4.667, 7.1, 5.079], [5.421, 1.825, 5.392], [1.115, 1.322, 7.572], [5.597, 10.263, 10.291], [2.792, 3.655, 7.406], [5.012, 0.698, 7.742], [2.661, 8.774, 8.468], [3.067, 4.83, 5.011], [5.006, 2.96, 12.29], [8.626, 5.834, 8.707], [2.341, 9.404, 15.805], [5.719, 3.042, 19.997], [2.193, 2.022, 23.987], [6.512, 5.696, 12.187], [3.947, 9.399, 19.871], [5.526, 1.434, 16.465], [7.442, 8.419, 23.56], [2.191, 5.833, 22.465], [0.442, 8.42, 23.563], [0.442, 3.169, 23.562], [7.443, 6.946, 22.172], [4.005, 0.716, 14.106], [0.442, 9.671, 21.978], [3.957, 5.427, 18.323], [0.443, 1.698, 22.173], [5.693, 7.274, 23.986], [0.443, 4.421, 21.98], [5.604, 6.757, 18.816], [9.19, 9.713, 23.934], [7.161, 8.068, 18.089], [2.166, 5.57, 20.259], [2.178, 8.308, 20.124], [9.191, 2.022, 23.986], [0.387, 5.399, 18.231], [3.943, 8.419, 23.564], [7.441, 1.697, 22.172], [7.392, 9.452, 19.826], [5.691, 5.833, 22.464], [5.659, 0.313, 20.245], [2.183, 3.038, 20.169], [10.304, 8.859, 15.681], [6.444, 6.651, 14.812], [2.192, 7.273, 23.989], [9.058, 8.25, 19.929], [5.691, 0.584, 22.462], [9.192, 7.272, 23.988], [5.733, 8.251, 20.196], [0.437, 7.906, 18.353], [3.94, 4.419, 21.981], [0.399, 9.301, 19.886], [7.442, 9.67, 21.977], [2.217, 6.866, 18.597], [3.94, 9.669, 21.979], [3.971, 7.94, 18.441], [2.19, 9.714, 23.937], [2.191, 0.584, 22.463], [0.442, 6.947, 22.173], [9.192, 0.584, 22.461], [5.692, 2.023, 23.987], [5.691, 4.465, 23.939], [5.251, 9.031, 16.106], [7.348, 5.564, 18.463], [7.442, 3.169, 23.563], [3.942, 1.697, 22.174], [5.62, 5.53, 20.383], [3.942, 6.946, 22.176], [7.44, 4.42, 21.979], [2.189, 4.464, 23.94], [7.465, 4.118, 19.834], [9.192, 5.834, 22.464], [9.202, 6.729, 18.53], [2.364, 6.667, 16.531], [9.218, 0.293, 20.258], [2.23, 1.568, 18.709], [3.928, 4.123, 19.874], [9.191, 4.462, 23.936], [2.236, 0.305, 20.319], [5.717, 1.584, 18.518], [5.692, 9.715, 23.936], [0.437, 4.148, 19.848], [9.187, 1.555, 18.554], [3.942, 3.169, 23.564], [9.495, 1.174, 16.454], [8.675, 6.83, 16.474], [8.653, 6.351, 13.491], [9.232, 5.546, 20.276], [3.409, 2.361, 13.263], [7.454, 0.268, 18.317], [4.006, 0.08, 16.013], [6.997, 8.151, 16.057], [0.536, 0.124, 18.345], [2.12, 4.266, 16.367], [1.34, 8.225, 13.208], [7.507, 1.669, 15.31], [8.375, 3.677, 15.211], [1.318, 7.674, 15.152], [9.13, 5.431, 15.125], [9.195, 3.014, 20.037], [0.653, 0.017, 16.294], [2.178, 1.4, 16.514], [0.524, 2.715, 18.29], [3.918, 0.179, 18.243], [7.496, 2.734, 18.165], [7.744, 9.624, 14.904], [3.866, 2.743, 18.303]]}, "structure_after_r2SCAN": {"cell_angstrom": [10.5, 10.5, 29.0], "elements": "O O O O O Si O Si O O O O Si O Si O Si O Si O O O O Si O Si Si Si O Si O O O Si O Si Si O Si Si O O Si O O Si O Si O O O O O O O Si Si O O O O Si O O O O O O Si O O Si O O O O Hf O Hf Hf Hf Hf O O O O O O O Hf O O O O O O Hf O Hf Hf O O O O O O Hf O O O O Hf O Hf O O O Hf O Hf O O O O Hf O O O O O Hf Hf Hf O O Hf Hf O O Hf O Hf Hf Hf O O O O Sn O Sn Sn O La O La O Sn Sn O Sn O O O O O O", "tags": "11101000101010011001111111101001000111111101001000110011101000000100001011211122222121222121112122121111212211212121222222112212221211111211211211111111111111111111111", "positions_angstrom": [[4.308, 2.075, 9.834], [2.516, 7.551, 9.495], [5.877, 4.286, 10.099], [7.817, 4.798, 7.777], [0.267, 5.726, 15.023], [1.522, 1.25, 6.026], [5.402, 3.393, 7.52], [4.64, 0.647, 6.158], [6.916, 0.291, 12.703], [2.52, 8.545, 5.206], [3.513, 4.82, 9.394], [1.077, 5.396, 6.507], [4.445, 0.55, 9.25], [9.558, 6.74, 7.738], [8.636, 4.002, 6.621], [9.622, 0.824, 8.994], [3.144, 6.21, 10.138], [3.071, 0.876, 5.912], [10.462, 2.067, 8.38], [6.771, 2.01, 10.78], [1.849, 5.713, 11.012], [7.361, 6.409, 9.663], [2.885, 3.801, 14.542], [0.206, 5.562, 11.03], [9.843, 1.501, 11.512], [-0.093, 8.451, 12.178], [6.775, 0.425, 11.057], [1.106, 8.886, 5.924], [-0.001, 4.158, 11.872], [4.436, 5.568, 5.525], [0.708, 10.421, 5.464], [0.609, 2.83, 9.667], [4.964, 9.688, 5.524], [10.241, 6.297, 6.319], [1.336, 2.779, 5.421], [7.594, 9.411, 13.289], [6.11, 5.827, 10.571], [8.088, 10.157, 10.556], [5.399, 2.889, 10.762], [9.608, 0.225, 10.504], [4.679, 6.644, 10.568], [9.774, 5.269, 9.715], [2.011, 4.146, 6.053], [0.124, 9.508, 10.915], [1.316, 8.785, 7.55], [4.153, 4.334, 8.005], [1.806, 2.186, 11.995], [5.995, 3.208, 5.996], [0.04, 7.7, 5.541], [4.352, 5.691, 7.146], [10.123, 6.976, 11.56], [9.132, 9.173, 12.918], [7.597, 3.036, 5.89], [9.241, 5.176, 5.652], [3.075, 10.168, 9.2], [0.456, 2.695, 11.288], [6.838, 6.717, 13.297], [9.753, 3.099, 7.362], [6.67, 8.227, 12.708], [5.626, 4.54, 5.131], [3.855, 8.33, 7.445], [4.02, 8.399, 5.816], [4.667, 7.1, 5.079], [5.421, 1.825, 5.392], [1.115, 1.322, 7.572], [5.476, 10.312, 10.298], [2.792, 3.655, 7.406], [5.012, 0.698, 7.742], [2.661, 8.774, 8.468], [3.067, 4.83, 5.011], [4.813, 3.028, 12.253], [8.626, 5.834, 8.707], [1.983, 9.459, 15.815], [5.308, 3.065, 19.989], [1.772, 2.028, 23.972], [6.402, 5.684, 12.158], [3.526, 9.42, 19.86], [5.142, 1.454, 16.478], [7.022, 8.426, 23.544], [1.77, 5.84, 22.449], [0.021, 8.427, 23.547], [0.022, 3.175, 23.547], [7.022, 6.953, 22.156], [3.786, 0.756, 14.124], [0.021, 9.677, 21.962], [3.539, 5.442, 18.296], [0.022, 1.704, 22.157], [5.272, 7.281, 23.971], [0.022, 4.427, 21.964], [5.189, 6.791, 18.792], [8.769, 9.72, 23.918], [6.756, 8.097, 18.053], [1.76, 5.583, 20.252], [1.755, 8.33, 20.123], [8.77, 2.028, 23.97], [-0.012, 5.426, 18.229], [3.522, 8.426, 23.548], [7.02, 1.703, 22.156], [6.979, 9.464, 19.812], [5.271, 5.839, 22.449], [5.234, 0.33, 20.23], [1.775, 3.054, 20.154], [9.952, 8.898, 15.681], [6.114, 6.669, 14.757], [1.771, 7.279, 23.973], [8.634, 8.267, 19.913], [5.27, 0.59, 22.446], [8.771, 7.279, 23.972], [5.328, 8.269, 20.176], [0.025, 7.937, 18.348], [3.519, 4.425, 21.966], [-0.02, 9.327, 19.869], [7.021, 9.676, 21.961], [1.793, 6.893, 18.614], [3.519, 9.676, 21.963], [3.548, 7.964, 18.451], [1.769, 9.721, 23.921], [1.77, 0.59, 22.447], [0.022, 6.954, 22.158], [8.771, 0.591, 22.446], [5.271, 2.03, 23.971], [5.27, 4.471, 23.923], [4.872, 9.002, 16.069], [6.93, 5.593, 18.452], [7.021, 3.175, 23.547], [3.521, 1.703, 22.158], [5.191, 5.557, 20.356], [3.521, 6.952, 22.16], [7.019, 4.426, 21.964], [1.768, 4.47, 23.924], [7.051, 4.144, 19.816], [8.772, 5.84, 22.448], [8.805, 6.75, 18.525], [2.01, 6.714, 16.55], [8.815, 0.307, 20.239], [1.816, 1.598, 18.693], [3.515, 4.146, 19.862], [8.771, 4.469, 23.92], [1.824, 0.327, 20.297], [5.316, 1.608, 18.526], [5.272, 9.721, 23.92], [0.022, 4.162, 19.837], [8.777, 1.579, 18.552], [3.521, 3.175, 23.548], [9.092, 1.198, 16.453], [8.307, 6.837, 16.478], [8.412, 6.476, 13.552], [8.813, 5.559, 20.257], [3.25, 2.407, 13.273], [7.042, 0.294, 18.316], [3.66, 0.079, 16.017], [6.631, 8.164, 16.02], [0.137, 0.143, 18.318], [1.887, 4.312, 16.34], [1.097, 8.275, 13.26], [7.123, 1.724, 15.32], [8.055, 3.715, 15.144], [0.981, 7.724, 15.183], [8.834, 5.455, 15.139], [8.773, 3.032, 20.028], [0.278, 0.075, 16.273], [1.778, 1.464, 16.49], [0.104, 2.728, 18.303], [3.514, 0.198, 18.216], [7.085, 2.761, 18.146], [7.424, 9.631, 14.894], [3.455, 2.775, 18.289]]}, "run_times": ["melt and quench of 2 cells with the learned potential PET-MAD, 64 runs (167 atoms): 2,199 to 6,487 s each on 4 vCPUs (AMD EPYC, Intel Xeon).", "r²SCAN relaxation, 127 runs (167 atoms): 126 to 1,233 s each on 16 vCPUs (AMD EPYC, Intel Xeon).", "HSE06 single point, 4 runs (167 atoms): 661 to 1,401 s each on 16 vCPUs (AMD EPYC, Intel Xeon)."]}